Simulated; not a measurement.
{"formula": "Zn2Ga", "space_group": "Pnma", "property": "optical response and colour of a metal", "method": {"name": "r²SCAN", "program": "dft", "known_error": "In our tests on 21 metals, its reflectance near 633 nm missed the measured one by 4 percentage points in the median, but by 19 to 28 in copper, TiN and AuAl₂, and in an earlier test by 38 in VN."}, "notes": ["The spectrum is that of independent particles, without local fields or spin–orbit coupling. The free electrons' damping isn't calculated, but taken as 0.1 eV. The transitions between bands are smeared by 0.1 eV, and their lifetimes, which would smooth peaks and dips, are left out.", "A reflectance is a flat surface's at normal incidence, and the colour is that of its mirror reflection in daylight. They and ε are means over polarisations. The film is free-standing and has that mean ε, and the sunlight is AM1.5G. The sphere is far smaller than the wavelength, and a value for a range is a mean over photon energy. The dip is the lowest clear local minimum from 390 to 750 nm, and its place is only rough.", "The lowest plasmon is taken as the first energy at which ε₁ rises through zero with an ε₂ under 2, or under 5 if that zero is sharp. The strongest peak of energy loss can lie far higher. Over 8 eV ε₁ often grazes zero, so the plasmon can be many eV wide, and another zero could have counted. Its energy hasn't been tested against measurement."], "caution": "The crystal's structure or ground state is in some doubt; see the notes after the results.", "values": {"unscreened_plasma_energy_of_free_electrons_eV": 8.77, "least_unscreened_plasma_energy_over_polarisations_eV": 6.21, "polarisation_of_plasmon_and_onset": "along a", "lowest_plasmon_eV": 12.8, "interband_onset_eV": null, "reflectance_percent": {"450 nm": 78, "550 nm": 75, "633 nm": 70, "650 nm": 69}, "permittivity_at_633_nm": {"ε1": 1.6, "ε2": 43}, "dip_in_reflectance": {"wavelength_nm": 700, "reflectance_percent": 67}, "interband_ε2": {"0.5 eV": 58, "0.75 eV": 31, "1 eV": 19, "1.25 eV": 19, "1.5 eV": 21, "2 eV": 45, "3 eV": 18, "5 eV": 2.2}, "colour_CIELAB": {"L*": 89, "a*": -1, "b*": -3, "C*": 3}, "sunlight_absorbed_by_an_opaque_piece_percent": 23, "daylight_through_a_10_nm_film_percent": 8, "width_of_hyperbolic_range_eV": 0.11, "absorption_of_a_small_sphere_in_water_um2_per_um3": {"400 to 700 nm": 5.8, "700 to 1350 nm": 2.9}, "mean_interband_ε2_from_800_to_2500_nm": 26}, "structure": {"cell": {"a": 6.772, "b": 3.816, "c": 7.404}, "sites": [["Zn", "4c", 0.1073, 0.25, 0.0844], ["Zn", "4c", 0.119, 0.25, 0.7475], ["Ga", "4c", 0.1508, 0.25, 0.4172]], "relaxed_in": "r²SCAN", "starting_structure": "a calculated one from the Alexandria database"}, "ground_state": {"method": "r²SCAN", "program": "dft", "energy_above_hull_meV_per_atom": 55, "magnetic_order": "none"}, "notes_on_the_results": {"notes": ["The free electrons' plasma energy is 8.77 eV (10.2 along a, 9.4 along b and 6.2 along c). The plasmon is given for light polarised along a, where the crystal conducts best. With the transitions between bands, the lowest plasmon lies at 12.80 eV, where that polarisation's ε₁ rises through zero and ε₂, with the free electrons' part, is 0.48.", "Up to 8 eV, the mean ε₂ of the transitions between bands has a local peak of 48 at 2.1 eV. For light polarised along a, the ε₂ of the transitions between bands is already over 1 at 0.3 eV, the lowest energy that is looked at, so no onset is given. A clear window, in which it stays under 1 just above the plasmon, is looked for only where the plasmon lies under 5 eV.", "At 633 nm, by axis, ε is −19 + 27i along a, −12 + 41i along b and 36 + 62i along c. Depending on the polarisation, it reflects 73% along a, 70% along b and 66% along c, a contrast of 7 points.", "The absorption of a small sphere of it in water has no strong, clear peak between 0.5 and 5 eV, but rises to 49 μm² per μm³ by 5 eV. The sphere's plasmon needs ε₁ near −3.5 and a small ε₂.", "From 1.60 eV to 1.71 eV the crystal is hyperbolic: ε₁ is negative for one polarisation and positive for another, and in both larger in size than ε₂. The loss matters least at 1.64 eV, where ε is −27 + 23i along a, −15 + 27i along b and 27 + 25i along c. Its lower end is set by the positive ε₁, and just beyond it ε is 23 + 23i along c. Its upper end is set by the negative ε₁, and just beyond it ε is −24 + 24i along a.", "The remaining notes are on the crystal's structure and ground state.", "The crystal's relaxation moved far from the starting structure."]}, "run_times": {"this_property": ["r²SCAN single point with independent-particle optics (12 atoms, 320 k-points, 160-point k-mesh for the optics, 136 bands, k·p interpolation between the k-points): 2.6 min on 4 vCPUs (AMD EPYC)."]}}